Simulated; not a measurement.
{"material": "amorphous SiO₂/largely crystalline HfO₂ with an oxide layer of 75% Dy and 25% La", "family": "dipole layers between amorphous silica and largely crystalline hafnia", "design": {"dopant": "La", "codopant": "Dy", "share": 75}, "added_cations_1e14_per_cm2": {"Dy": 5.44, "La": 1.81}, "method": "Learned potentials made this structure. NEP89 quenched the two films, and PET-MAD relaxed them, and then, with every mass set to 25 u, melted the middle of the stack at 5000 K, held it at 3200 K for 4.5 ps, cooled it to 1400 K in 9 ps and then to 100 K, and relaxed it. r²SCAN in our DFT code at 500 eV (PAW, Γ point, dipole correction) then relaxed it for up to 12 steps, towards 0.12 eV/Å. Atoms tagged 0 stayed where the potentials put them, and those tagged 2 moved as one body. The undoped stacks' and crystalline oxides' values were calculated beforehand in our DFT code, with the same PAW files. A threshold shift is the vacuum step of a blank, which is the same stack with a layer of HfO₂, less this stack's. The learned potential is poor for open 4f shells, so it melted Y in place of Dy, and only the DFT relaxation tells the two apart. There Dy is trivalent, with its 4f electrons held in the core, so their levels are left out of the gap.", "check_against_measurements": "This method missed its check: for six elements, differences between mean shifts were 0.32 V off, where 0.25 was allowed and predicting no change gives 0.44. That supports a large change's direction, and not its size. The other quantities are unchecked. Measured with Dy alone, in other stacks: about −0.25 V from a 1 nm cap, of which an unknown share reached the interface (Van Elshocht et al., Journal of Vacuum Science and Technology B 27, 209, 2009).", "limits": "There is no silicon channel, gate metal or fixed charge, and the layer was put at the interface by hand. The potentials have no explicit long-range electrostatics. PET-MAD's energies favour large dipoles more than r²SCAN's do, so it probably exaggerates differences between layers. The slab's free faces can set its gap. The melt's height is fixed by an assumed volume for each oxide, which the added thickness mostly repeats.", "note": "This is one small glass. Its step scatters from glass to glass by 0.6 to 1.2 V, depending on the layer, so only the mean of many is a prediction. A state's shares are as our DFT code divides it among the atoms, and another division would give other shares.", "caution": "Some of these results are doubtful; see the notes after them.", "zero_of_the_shifts": "The blank only adds HfO₂ to HfO₂, which should shift nothing, yet its vacuum step lies 0.26 ± 0.05 V from that of the stack with no layer, for an unknown cause. So the zero of these shifts is unsure by about that much, and those from the blank were mostly more negative than the measured ones.", "threshold_shift_of_all_cells_V": {"mean": -0.403, "standard_error": 0.076, "cells": 128, "mean_from_the_stack_with_no_layer": -0.138}, "r2SCAN": {"vacuum_step_hafnia_less_silica_eV": -0.607, "slab_gap_eV": 4.415, "highest_filled_state_shares": {"O": 0.95, "Si": 0.0, "Hf": 0.05, "Dy": 0.0, "La": 0.0}, "lowest_empty_state_shares": {"O": 0.56, "Si": 0.06, "Hf": 0.07, "Dy": 0.14, "La": 0.18}, "threshold_shift_V": -1.053, "largest_force_left_eV_per_angstrom": 0.33, "dopants": {"Dy": {"effective_coordination_number": 5.38, "oxygen_bond_angstrom": 2.273, "share_of_its_oxygens_on_Si": 0.19, "share_of_its_oxygens_on_Hf": 0.81}, "La": {"effective_coordination_number": 5.08, "oxygen_bond_angstrom": 2.428, "share_of_its_oxygens_on_Si": 0.58, "share_of_its_oxygens_on_Hf": 0.42}}, "Si_O_Si_bridges": 44, "oxygens_on_one_Si": 8, "O_O_bonds": 0}, "structure_from_the_learned_potentials": {"cell_angstrom": [10.5, 10.5, 29.0], "elements": "O O O O O O Si O O O O Si O Si O O O O O O Si Si O O O Si O O Si Si O O Si O O O Si Si O O O Si O Si O Si O O O O O Si Si Si O O Si Si O Si O Si O Si O O O Si O O O Si O Hf Hf O O Hf O Hf Hf O O Hf O O Hf O O O O O Hf Hf Hf O O O O O O Hf O Hf O O O Hf O Hf O Hf Hf Hf O O Hf O O O O O O Hf O O O O O O O O Hf O O O Hf Hf O O Hf Hf O O Dy La O Dy O Dy Dy Dy O O La O O O O O Dy O O O", "tags": "01110010100100101010101110010100001011001011010001100111001001001101110112221122112222222111111122212222122211122111112121111222112112212122211111111111111111111111", "positions_angstrom": [[5.513, 0.102, 5.686], [9.572, 0.678, 9.958], [10.42, 6.518, 12.292], [6.074, 6.976, 10.531], [1.048, 9.253, 6.449], [4.401, 6.578, 8.574], [4.334, 3.262, 9.756], [0.268, 1.223, 5.644], [5.206, 0.304, 12.51], [9.171, 1.807, 7.631], [7.974, 6.078, 5.516], [6.112, 3.051, 14.917], [6.774, 4.021, 6.495], [9.333, 6.546, 8.258], [8.174, 0.361, 12.383], [2.059, 8.61, 8.763], [9.807, 8.948, 11.253], [5.366, 3.629, 8.576], [9.341, 6.701, 9.881], [2.837, 3.448, 9.136], [5.084, 7.708, 9.504], [8.251, 4.642, 6.295], [4.517, 1.813, 10.442], [7.984, 7.378, 12.181], [5.033, 3.484, 13.636], [6.03, 10.327, 8.7], [4.247, 4.987, 6.532], [6.506, 0.241, 10.168], [10.263, 1.562, 8.783], [2.487, 8.766, 10.333], [8.074, 7.434, 7.703], [4.642, 2.486, 6.277], [9.298, 1.867, 6.01], [9.106, 3.44, 5.573], [0.126, 0.784, 12.329], [2.879, 0.58, 6.184], [5.749, 1.142, 11.295], [1.493, 6.16, 11.964], [4.71, 0.629, 8.159], [7.489, 8.835, 5.589], [2.353, 1.034, 13.57], [4.408, 0.924, 6.569], [1.956, 7.498, 11.172], [1.748, 0.888, 12.091], [7.22, 0.104, 7.646], [5.726, 3.849, 12.159], [5.75, 8.758, 8.462], [9.016, 5.047, 7.684], [2.831, 7.26, 6.628], [1.96, 2.427, 11.484], [2.128, 10.189, 11.057], [1.318, 0.357, 6.565], [1.547, 7.996, 7.355], [1.604, 3.452, 10.232], [2.368, 5.804, 13.273], [1.454, 4.904, 10.906], [7.268, 7.373, 6.27], [4.265, 6.544, 6.952], [5.591, 7.208, 13.239], [5.257, 3.793, 6.964], [1.049, 0.831, 8.102], [6.52, 6.669, 12.056], [5.643, 7.14, 6.31], [7.098, 10.354, 6.034], [6.586, 2.522, 11.759], [4.094, 8.634, 10.384], [0.276, 7.023, 7.638], [9.418, 0.025, 11.454], [4.572, 4.232, 11.077], [0.268, 2.946, 9.494], [8.124, 0.929, 5.372], [9.396, 7.388, 11.368], [0.855, 2.206, 18.412], [0.4, 1.762, 23.197], [0.4, 7.017, 23.195], [5.653, 2.915, 23.619], [1.184, 9.726, 17.056], [5.596, 3.232, 18.343], [9.154, 8.167, 23.62], [9.151, 9.602, 22.091], [0.087, 0.58, 19.386], [9.074, 9.768, 20.057], [2.145, 8.165, 23.621], [7.4, 7.018, 23.2], [7.4, 0.513, 21.611], [3.899, 0.513, 21.608], [2.15, 4.351, 22.098], [5.651, 8.166, 23.628], [9.151, 5.724, 23.569], [5.704, 4.585, 19.965], [7.327, 2.059, 17.868], [0.292, 7.539, 18.414], [7.962, 0.704, 16.369], [2.17, 8.539, 18.366], [7.461, 0.534, 19.435], [5.568, 7.091, 19.501], [7.404, 3.239, 21.804], [3.9, 5.764, 21.613], [0.403, 5.756, 21.616], [9.288, 6.432, 15.795], [0.402, 3.23, 21.806], [3.9, 7.015, 23.2], [5.647, 0.475, 23.565], [2.149, 9.6, 22.09], [5.768, 1.756, 19.774], [0.4, 8.48, 21.797], [2.153, 5.723, 23.57], [5.652, 4.356, 22.094], [2.246, 7.136, 19.904], [4.12, 0.526, 19.509], [7.282, 4.647, 17.917], [5.65, 9.603, 22.096], [9.154, 4.353, 22.097], [7.316, 5.954, 19.462], [3.635, 7.277, 17.724], [7.64, 7.344, 18.017], [2.353, 3.441, 17.546], [9.304, 0.132, 17.784], [2.148, 2.912, 23.626], [7.372, 4.055, 14.682], [3.901, 3.238, 21.809], [3.738, 2.13, 18.379], [2.129, 4.566, 19.86], [3.867, 5.947, 19.483], [4.009, 4.606, 18.04], [9.149, 0.472, 23.564], [3.901, 8.486, 21.811], [0.4, 0.506, 21.612], [6.684, 1.52, 14.832], [9.09, 1.879, 19.794], [7.399, 5.765, 21.616], [3.897, 9.791, 17.884], [5.616, 8.376, 17.897], [9.151, 2.914, 23.623], [5.648, 5.724, 23.568], [5.688, 9.73, 19.948], [7.401, 1.769, 23.193], [0.596, 5.87, 19.494], [7.399, 8.487, 21.809], [2.149, 0.47, 23.562], [3.899, 1.765, 23.194], [0.613, 5.578, 15.578], [2.091, 10.053, 19.836], [9.215, 4.996, 19.803], [9.3, 3.21, 18.067], [6.216, 9.443, 13.929], [2.56, 4.848, 15.805], [9.74, 8.478, 16.731], [5.368, 3.388, 16.266], [7.264, 5.878, 16.093], [3.583, 7.036, 15.188], [2.522, 3.431, 14.082], [0.547, 4.795, 17.555], [8.311, 9.548, 15.329], [9.076, 2.569, 13.709], [5.713, 7.387, 16.116], [6.687, 10.08, 17.621], [2.503, 2.263, 15.942], [1.403, 7.388, 15.633], [6.772, 5.064, 12.201], [2.643, 0.108, 15.672], [3.989, 9.155, 14.894], [0.378, 4.009, 14.233], [9.264, 2.194, 15.879]]}, "structure_after_r2SCAN": {"cell_angstrom": [10.5, 10.5, 29.0], "elements": "O O O O O O Si O O O O Si O Si O O O O O O Si Si O O O Si O O Si Si O O Si O O O Si Si O O O Si O Si O Si O O O O O Si Si Si O O Si Si O Si O Si O Si O O O Si O O O Si O Hf Hf O O Hf O Hf Hf O O Hf O O Hf O O O O O Hf Hf Hf O O O O O O Hf O Hf O O O Hf O Hf O Hf Hf Hf O O Hf O O O O O O Hf O O O O O O O O Hf O O O Hf Hf O O Hf Hf O O Dy La O Dy O Dy Dy Dy O O La O O O O O Dy O O O", "tags": "01110010100100101010101110010100001011001011010001100111001001001101110112221122112222222111111122212222122211122111112121111222112112212122211111111111111111111111", "positions_angstrom": [[5.513, 0.102, 5.686], [9.56, 0.629, 9.889], [10.377, 6.453, 12.255], [6.191, 6.945, 10.398], [1.048, 9.253, 6.449], [4.401, 6.578, 8.574], [4.341, 3.252, 9.748], [0.268, 1.223, 5.644], [5.276, 0.378, 12.53], [9.171, 1.807, 7.631], [7.974, 6.078, 5.516], [6.364, 2.885, 14.676], [6.774, 4.021, 6.495], [9.333, 6.546, 8.258], [8.183, 0.192, 12.245], [2.059, 8.61, 8.763], [9.892, 8.881, 11.144], [5.366, 3.629, 8.576], [9.324, 6.635, 9.871], [2.837, 3.448, 9.136], [5.114, 7.69, 9.487], [8.251, 4.642, 6.295], [4.526, 1.806, 10.436], [7.987, 7.412, 12.141], [5.247, 3.398, 13.471], [6.03, 10.327, 8.7], [4.247, 4.987, 6.532], [6.498, 0.187, 10.164], [10.263, 1.562, 8.783], [2.512, 8.7, 10.312], [8.074, 7.434, 7.703], [4.642, 2.486, 6.277], [9.298, 1.867, 6.01], [9.106, 3.44, 5.573], [0.155, 0.721, 12.219], [2.879, 0.58, 6.184], [5.789, 1.141, 11.268], [1.467, 6.166, 11.98], [4.71, 0.629, 8.159], [7.489, 8.835, 5.589], [2.424, 0.828, 13.471], [4.408, 0.924, 6.569], [1.918, 7.434, 11.093], [1.781, 0.79, 12.023], [7.22, 0.104, 7.646], [5.888, 3.817, 12.005], [5.75, 8.758, 8.462], [9.016, 5.047, 7.684], [2.831, 7.26, 6.628], [2.007, 2.352, 11.466], [2.151, 10.137, 10.961], [1.318, 0.357, 6.565], [1.547, 7.996, 7.355], [1.631, 3.418, 10.259], [2.288, 6.056, 13.353], [1.516, 4.833, 11.019], [7.268, 7.373, 6.27], [4.265, 6.544, 6.952], [5.571, 7.034, 13.058], [5.257, 3.793, 6.964], [1.049, 0.831, 8.102], [6.581, 6.596, 11.92], [5.643, 7.14, 6.31], [7.098, 10.354, 6.034], [6.716, 2.508, 11.53], [4.115, 8.54, 10.422], [0.276, 7.023, 7.638], [9.456, -0.061, 11.364], [4.639, 4.238, 11.042], [0.275, 2.93, 9.53], [8.124, 0.929, 5.372], [9.407, 7.36, 11.328], [1.256, 2.01, 18.107], [0.838, 1.448, 22.778], [0.838, 6.703, 22.776], [6.091, 2.602, 23.2], [1.373, 9.717, 17.118], [5.982, 2.943, 18.002], [9.592, 7.853, 23.201], [9.589, 9.288, 21.672], [0.598, 0.282, 18.939], [9.53, 9.468, 19.584], [2.583, 7.851, 23.202], [7.838, 6.705, 22.781], [7.838, 0.199, 21.192], [4.338, 0.199, 21.19], [2.588, 4.037, 21.679], [6.089, 7.853, 23.209], [9.589, 5.411, 23.15], [6.16, 4.313, 19.576], [7.736, 1.93, 17.517], [0.618, 7.276, 18.184], [8.289, 0.591, 15.977], [2.539, 8.154, 17.897], [7.942, 0.349, 19.046], [6.064, 6.828, 19.178], [7.842, 2.925, 21.385], [4.338, 5.45, 21.194], [0.841, 5.442, 21.197], [9.843, 6.442, 15.503], [0.84, 2.916, 21.387], [4.338, 6.701, 22.781], [6.085, 0.161, 23.146], [2.587, 9.286, 21.671], [6.172, 1.457, 19.389], [0.838, 8.166, 21.378], [2.591, 5.409, 23.151], [6.09, 4.042, 21.675], [2.69, 6.831, 19.438], [4.492, 0.237, 19.115], [7.637, 4.51, 17.46], [6.088, 9.29, 21.677], [9.592, 4.04, 21.678], [7.752, 5.681, 19.078], [4.24, 7.061, 17.403], [8.102, 7.198, 17.695], [2.756, 3.278, 17.3], [9.574, 0.102, 17.431], [2.586, 2.598, 23.208], [7.533, 4.007, 14.514], [4.339, 2.924, 21.39], [4.075, 1.922, 18.148], [2.582, 4.276, 19.435], [4.356, 5.705, 19.098], [4.478, 4.392, 17.65], [9.587, 0.158, 23.145], [4.339, 8.173, 21.392], [0.838, 0.192, 21.193], [7.12, 1.459, 14.426], [9.526, 1.625, 19.451], [7.837, 5.452, 21.197], [4.22, 9.569, 17.445], [6.047, 8.217, 17.637], [9.589, 2.601, 23.204], [6.086, 5.411, 23.149], [6.075, 9.422, 19.509], [7.839, 1.455, 22.774], [1.006, 5.58, 19.113], [7.838, 8.173, 21.39], [2.587, 0.156, 23.143], [4.337, 1.451, 22.775], [1.166, 5.606, 15.28], [2.543, 9.723, 19.478], [9.625, 4.685, 19.396], [9.737, 2.953, 17.726], [6.507, 9.352, 13.697], [2.996, 4.65, 15.507], [9.886, 8.399, 16.752], [5.54, 2.794, 15.996], [7.806, 5.867, 15.75], [4.142, 6.964, 14.965], [2.804, 3.141, 13.931], [0.97, 4.603, 17.197], [8.626, 9.382, 15.052], [9.355, 2.671, 13.473], [6.244, 7.355, 15.738], [7.043, 9.943, 17.224], [2.781, 2.036, 15.727], [2.083, 7.396, 15.865], [6.954, 5.016, 12.0], [2.892, -0.114, 15.56], [4.321, 9.073, 14.657], [0.727, 3.954, 14.045], [9.64, 2.071, 15.524]]}, "notes_on_the_results": {"known_limit": "Where our DFT code holds a lanthanide's 4f shell in the core, it uses pslibrary's PAW files with an added f projector. That projector was set by agreement with VASP, so a repeat in VASP isn't wholly independent. "}, "run_times": ["melt and quench of 2 cells with the learned potential PET-MAD, 64 runs (164 atoms): 2,496 to 7,906 s each on 4 vCPUs (AMD EPYC, Intel Xeon).", "r²SCAN relaxation in our DFT code, 128 runs (164 atoms): 144 to 1,318 s each on 16 vCPUs (AMD EPYC, Intel Xeon).", "HSE06 single point in our DFT code, 4 runs (164 atoms): 440 to 667 s each on 16 vCPUs (AMD EPYC)."]}